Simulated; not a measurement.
{"formula": "LiRhZnSn", "space_group": "F-43m", "property": "orbital make-up of the electronic states", "method": {"name": "r²SCAN, with Löwdin's projections of the states", "program": "our DFT code", "known_error": "In our tests on 61 crystals, our DFT code and VASP agreed within 0.05 eV on a centre and 1 point on a share nine times in ten, but another choice of orbitals often changes a share by 10 to 60% of itself, and typically moves a centre by 0.1 eV, or by 0.3 for an early metal's d and 0.7 for a metal's p."}, "notes": ["Our DFT code projects the states on free atoms' orbitals, made orthogonal by Löwdin's method, and our own script averages over energy, so counts and shares are approximate.", "A shell's centre is the mean energy of the middle 80% of its filled states, over all its element's atoms, and its marks are the means around their 10% and 90% points. Its count includes its share of the bonds, so a formally empty shell has one too.", "In our tests against measurement (in arXiv:1505.05245 and arXiv:2007.11150), r²SCAN put the d states of Zn and Cd 1.6 to 3.2 eV too high.", "Energies are from the Fermi level, and states are counted down to −12 eV, or −17 for Zn 3d, Sn 5s and Sn 5p. A shell may have gaps between its marks, so its centre is a mean and needn't be a level. Weight in a distant band can pull a mark far out, and the centre too.", "Densities of states are of both spins, and are converged to about 5%, except beside narrow peaks and in dips. Those at the Fermi level are averaged over about 0.1 eV, so beside a steep edge they take in its tail.", "The rest of the states lies in shells that aren't named, such as most elements' outer s, or in no orbital, as between the atoms. Most metals' empty p shells aren't projected on, so their neighbours' counts and shares take in part of that weight.", "These states are calculated without spin–orbit coupling, which would split Sn 5p."], "structure": {"cell": {"a": 6.233}, "sites": [["Li", "4a", 0, 0, 0], ["Rh", "4b", 0.5, 0.5, 0.5], ["Zn", "4c", 0.25, 0.25, 0.25], ["Sn", "4d", 0.75, 0.75, 0.75]], "relaxed_in": "r²SCAN", "starting_structure": "a calculated one from the Open Quantum Materials Database"}, "values": {"filled_shells": {"Rh 4d": {"electrons_per_atom": 8.7, "centre_eV": -2.52, "lower_mark_eV": -4.5, "upper_mark_eV": -1.1}, "Zn 3d": {"electrons_per_atom": 10.0, "centre_eV": -7.5, "lower_mark_eV": -7.6, "upper_mark_eV": -7.2}, "Sn 5s": {"electrons_per_atom": 1.4, "centre_eV": -8.27, "lower_mark_eV": -9.6, "upper_mark_eV": -4.1}, "Sn 5p": {"electrons_per_atom": 3.3, "centre_eV": -3.47, "lower_mark_eV": -6.3, "upper_mark_eV": -0.6}}, "states_at_the_fermi_level_per_eV_per_atom": 0.35, "mean_states_per_eV_per_atom_in_ranges_from_the_fermi_level": {"−1.5 to 0 eV": 0.41, "−0.3 to 0 eV": 0.38, "0 to 0.3 eV": 0.33, "0 to 1.5 eV": 0.26}, "shares_at_the_fermi_level_percent": {"Rh 4d": 38, "Sn 5p": 37, "Sn 5s": 3, "Zn 3d": 1, "the rest": 20}, "states_at_the_fermi_level_per_eV_per_atom_of_its_element": {"Rh 4d": 0.53, "Zn 3d": 0.011, "Sn 5s": 0.047, "Sn 5p": 0.52}}, "ground_state": {"method": "r²SCAN", "program": "our DFT code", "energy_above_hull_meV_per_atom": 12, "magnetic_order": "none"}, "notes_on_the_results": {"notes": ["Within 1.5 eV of the Fermi level the density of states, per eV and atom and averaged over about 0.1 eV, is highest (0.45) at −0.55 eV. Within 1.5 eV of the Fermi level it is lowest (0.13) at the upper end of that range."]}, "run_times": {"this_property": ["Our DFT code, r²SCAN single point with density of states (4 atoms, 10×10×10 k-mesh, 18×18×18 k-mesh for the density of states): 24 s on 4 vCPUs (Intel Xeon)."]}}